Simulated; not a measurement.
{"formula": "TaPd6Au", "space_group": "P4/mmm", "property": "relaxed structure and formation energy", "method": {"name": "r²SCAN", "program": "dft", "known_error": "On alloys and other crystals with few anions or none in our tests, it missed measured formation enthalpies by 0.05 eV per atom and volumes by 1.5% on average. Its competing phases and elements may have used any of our builds. Put on one zero, their energies agreed within 0.13 meV per atom in nine of ten, but about one magnetic run in fifty ended in another state."}, "notes": ["A learned potential took the relaxation's first steps, and DFT finished it. No distortion of lower symmetry was looked for, except any that an order of spins or orbitals brings, so the crystal may be unstable against one.", "The values with spin–orbit coupling rest on a further run, with no atom moved. All the others leave it out.", "The hull is built from a list of measured and predicted phases of these elements, in the same method. Most of those were relaxed by a learned potential and then loosely by DFT, which in a few left the potential's cell as it was.", "In our tests the cohesive energies of 22 transition metals missed by 0.4 eV per atom on average, and a compound carries its elements' errors in proportion.", "The states at the Fermi level are averaged over about 0.1 eV.", "A label such as Pd1 counts that element's sites, in the structure's order.", "The formation energy is relative to bcc Ta, fcc Pd (ferromagnetic in r²SCAN, unlike the real metal; the moments lower that metal by about 10 meV per Pd atom) and fcc Au.", "Our list of phases has no other structure of this formula, so none was compared."], "structure": {"cell": {"a": 3.94, "c": 7.938}, "sites": [["Ta", "1a", 0, 0, 0], ["Pd", "1c", 0.5, 0.5, 0], ["Pd", "1d", 0.5, 0.5, 0.5], ["Pd", "4i", 0, 0.5, 0.2381], ["Au", "1b", 0, 0, 0.5]], "relaxed_in": "r²SCAN", "before_relaxation": {"source": "a calculated one from the Alexandria database", "space_group": "P4/mmm", "cell": {"a": 3.985, "c": 7.977}, "sites": [["Ta", "1a", 0, 0, 0], ["Pd", "1c", 0.5, 0.5, 0], ["Pd", "1d", 0.5, 0.5, 0.5], ["Pd", "4i", 0, 0.5, 0.2383], ["Au", "1b", 0, 0, 0.5]]}}, "values": {"formation_energy_eV_per_atom": -0.363, "energy_above_hull_meV_per_atom": 0, "cohesive_energy_eV_per_atom": 4.86, "band_gap_eV": 0.0, "states_at_fermi_level_per_eV_per_atom": 0.46, "unenhanced_sommerfeld_coefficient_mJ_per_K2_per_mol_of_atoms": 1.08, "density_g_per_cm3": 13.7, "volume_Å3_per_atom": 15.4, "magnetic_order": "none", "formation_energy_with_spin_orbit_eV_per_atom": -0.364, "band_gap_with_spin_orbit_eV": 0.0, "states_at_fermi_level_with_spin_orbit_per_eV_per_atom": 0.47, "dimensions_of_bonding": 3, "is_polar": false, "nearest_neighbours_Å": {"Pd–Pd": 2.73, "Ta–Pd": 2.73, "Pd–Au": 2.79}, "neighbours": {"Ta": "12 Pd (8 at 2.73 and 4 at 2.79 Å) [cuboctahedron]", "Pd1": "8 Pd at 2.73 Å and 4 Ta at 2.79 Å [cuboctahedron]", "Pd2": "4 Au at 2.79 Å and 8 Pd at 2.86 Å [cuboctahedron]", "Pd3": "2 Ta at 2.73 Å, 8 Pd (2 at 2.73, 4 at 2.79 and 2 at 2.86 Å) and 2 Au at 2.86 Å [cuboctahedron]", "Au": "12 Pd (4 at 2.79 and 8 at 2.86 Å) [cuboctahedron]"}, "shortest_distances_of_other_pairs_Å": {"Ta–Ta": 3.94, "Au–Au": 3.94, "Ta–Au": 3.97}, "lowest_mixture_of_other_formulas": [{"formula": "TaPd5Au2", "space_group": "I4/mmm", "share_of_atoms": 0.5, "formation_energy_eV_per_atom": -0.337, "structure_is_from": "Alexandria"}, {"formula": "TaPd8", "space_group": "I4/mmm", "share_of_atoms": 0.375, "formation_energy_eV_per_atom": -0.328, "structure_is_from": "OQMD"}, {"formula": "TaPd5", "space_group": "Cmmm", "share_of_atoms": 0.125, "formation_energy_eV_per_atom": -0.4, "structure_is_from": "Alexandria"}], "energy_above_that_mixture_meV_per_atom": -21}, "notes_on_the_results": {"notes": ["The relaxed crystal is itself among the listed phases, one from Alexandria.", "No lower state came from starting with parallel or opposed spins."]}, "run_times": {"relaxation_and_ground_state": ["The learned potential PET-MAD, first guess at the structure, which DFT may not use (8 atoms): 16 s on 4 vCPUs (AMD EPYC).", "r²SCAN single point, 11 runs: from 7 s (8 atoms, 64 k-points, spin-polarised) to 33 s (16 atoms, 196 k-points, spin-polarised, light settings) on 4 vCPUs (AMD EPYC), summing to 2.6 min.", "r²SCAN single point (16 atoms, 150 k-points, spin-polarised, light settings): 12 s on 16 vCPUs (AMD EPYC).", "r²SCAN relaxation (8 atoms, 294 k-points, 5 steps): 13 s on 4 vCPUs (AMD EPYC).", "r²SCAN single point with band energies (8 atoms, 384 k-points, bands at 186 k-points): 19 s on 4 vCPUs (AMD EPYC).", "r²SCAN single point with density of states (8 atoms, 144 k-points, 1,152-point k-mesh for the density of states): 14 s on 4 vCPUs (AMD EPYC).", "r²SCAN+SOC single point with density of states (8 atoms, 144 k-points, 1,152-point k-mesh for the density of states): 22 s on 16 vCPUs (AMD EPYC).", "Together these used 24 vCPU-minutes."]}}